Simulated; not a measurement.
{"material": "amorphous Ti₆₈Zn₁₈Ta₈Al₆ oxide", "family": "optical oxide films and glasses", "design": {"base": "Ti", "second": "Ta", "second_percent": 8, "third": "Al", "third_percent": 6, "fourth": "Zn", "fourth_percent": 18}, "nominal_atomic_percent": {"Al": 2.12, "O": 64.66, "Ta": 2.83, "Ti": 24.03, "Zn": 6.36}, "method": "The learned potential PET-MAD-S 1.6 cooled 6 melts of about 100 atoms (starting temperature 2900 to 3500 K) at 63 to 78 K/ps, with its pressure corrected to DFT's, to 45% of their starting temperature, and then to 300 K in a few ps. r²SCAN+rVV10 then relaxed each glass's atoms and volume at 0 K. Springs kept the hot anions from pairing. So fast a quench leaves more disorder than a real glass has, and the composition may really crystallise or unmix. VASP then calculated the cells in r²SCAN+rVV10 at one k-point, without spin. A cell counts as relaxed if no force is over 0.15 eV/Å. A learned potential proposes how the ions follow a strain or a field, and directions in which it slides are pinned. That can leave one cell's modulus a fifth too high. The moduli are Voigt's averages, an upper bound. Neighbours are counted within 1.32 times the cation's usual distance to its three nearest anions, and their means are over the cations. The mean bond length averages each kind of bond's median. The formation energy is from the elements' crystals and molecules, whose runs had their own cutoff and k-meshes, with no correction. The electrons' responses are plain r²SCAN's. The spectrum is of independent electrons on a finer mesh, with the empty bands raised by HSE06's shift. Tauc's line is fitted where α is 30,000 to 200,000 per cm, and no gap is given where it ends well below the cells' lowest transitions. The index is at 633 nm, from ε∞ in a finite field, with that spectrum's dispersion.", "check_against_measurements": {"summary": "Against measurements on dense films and bulk glasses of oxides and oxynitrides, this method's mean error, and its root-mean-square error in a change, were: density 1% low and 5% (45 cases); Young's modulus 18% low and 21% (29 cases); index 1% high and 3% (34 cases); dielectric constant κ 3% low and 37% (76 cases); Tauc gap 13% low and 23% (31 cases, and 1 with no value). Over amorphous materials of all sorts, they were 1% high and 2% for 50 bond lengths, and 1% high and 13% for 53 coordination numbers. No formation energy or thermal conductivity was compared.", "properties": {"density": {"bar": "met", "least_change_taken_as_resolved": "12%"}, "Young's modulus": {"bar": "missed, with an error in a change of 21% (23% among films), against a bar of 11% and 64% for predicting no change", "least_change_taken_as_resolved": "26%"}, "refractive index": {"bar": "missed, with an error in a change of 4.1% among films, against a bar of 3.5% and 19% for predicting no change", "least_change_taken_as_resolved": "7%"}, "dielectric constant κ": {"bar": "missed, with an error in a change of 37% (45% among films), against a bar of 15% and 90% for predicting no change", "least_change_taken_as_resolved": "57%"}, "Tauc gap": {"bar": "missed, with an error in a change of 23%, against a bar of 9% and 39% for predicting no change", "least_change_taken_as_resolved": "26%"}, "mean bond length": {"bar": "missed, with an error in a change of 2.7% among films, against a bar of 2% and 22% for predicting no change", "least_change_taken_as_resolved": "4%"}, "mean coordination number": {"bar": "missed, with an error in a change of 13% (15% among films), against a bar of 10% and 69% for predicting no change", "least_change_taken_as_resolved": "17%"}}}, "density_g_per_cm3": {"mean": 4.605, "standard_error": 0.05, "cells": 6}, "youngs_modulus_gpa": {"mean": 116.348, "standard_error": 4.936, "cells": 6}, "refractive_index": {"mean": 2.302, "standard_error": 0.024, "cells": 4}, "static_dielectric_constant": {"mean": 26.653, "standard_error": 2.114, "cells": 4}, "tauc_gap_ev": {"mean": 4.109, "standard_error": 0.041, "cells": 4}, "mean_coordination": {"mean": 5.439, "standard_error": 0.058, "cells": 6}, "mean_bond_length_angstrom": {"mean": 1.948, "standard_error": 0.003, "cells": 6}, "formation_energy_ev_per_atom": {"mean": -3.049, "standard_error": 0.005, "cells": 6}, "reuss_lower_bound_on_youngs_modulus_gpa": 104.313, "neighbours": {"Al": {"O": {"number": 4.769, "median_distance_angstrom": 1.82}}, "O": {"Al": {"number": 0.16, "median_distance_angstrom": 1.82}, "Ta": {"number": 0.268, "median_distance_angstrom": 1.984}, "Ti": {"number": 2.08, "median_distance_angstrom": 1.939}, "Zn": {"number": 0.464, "median_distance_angstrom": 2.009}}, "Ta": {"O": {"number": 6.118, "median_distance_angstrom": 1.984}}, "Ti": {"O": {"number": 5.604, "median_distance_angstrom": 1.939}}, "Zn": {"O": {"number": 4.737, "median_distance_angstrom": 2.009}}}, "spectrum": {"note": "Near and below the gap it includes the defect states that so fast a quench leaves.", "photon_energy_ev": [3.1, 3.6, 4.1, 4.6, 5.1, 5.6, 6.1, 6.6, 7.1], "epsilon_2": [0.0, 0.0, 0.061, 1.241, 3.886, 5.772, 6.225, 5.933, 5.703]}, "notes_on_the_results": {"remarks": ["HSE06's highest filled and lowest empty levels at Γ, which may be a defect's, lie 4.03, 4.18, 3.93, 4.20 eV apart in the cells. It puts the six levels on each side of the gap 1.22 eV further apart, on average, than r²SCAN does.", "Tauc's line is fitted to the cells' mean r²SCAN spectrum of independent electrons, raised by that much, where α is 30,000 to 200,000 cm⁻¹. α first reaches 10,000 cm⁻¹ at 4.20 eV and 100,000 cm⁻¹ at 4.65 eV.", "The cells' own indices are 2.312, 2.331, 2.231, 2.333, and those cells' mean density is 4.580 g/cm³."]}, "run_times": ["melt and quench on the learned potential PET-MAD-S 1.6 (with VASP's single points, to correct its pressure), 6 runs (97 to 102 atoms): 3,741 to 7,690 s each on 4 vCPUs (AMD EPYC, Intel Xeon).", "r²SCAN+rVV10 relaxation in VASP, 6 runs (97 to 102 atoms): 758 to 8,422 s each on 16 vCPUs (AMD EPYC, Intel Xeon).", "r²SCAN response to a field in VASP, 4 runs (99 to 102 atoms): 1,985 to 2,525 s each on 16 vCPUs (AMD EPYC).", "r²SCAN+rVV10 force constants in VASP, 4 runs (99 to 102 atoms): 1,220 to 1,555 s each on 16 vCPUs (AMD EPYC, Intel Xeon).", "r²SCAN+rVV10 elastic constants in VASP, 6 runs (97 to 102 atoms): 2,655 to 5,785 s each on 16 vCPUs (AMD EPYC).", "HSE06 levels in VASP, 4 runs (99 to 102 atoms): 315 to 459 s each on 16 vCPUs (AMD EPYC).", "r²SCAN optical spectrum in VASP, 4 runs (99 to 102 atoms): 582 to 1,500 s each on 16 vCPUs (AMD EPYC, Intel Xeon)."]}